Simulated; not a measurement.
{"formula": "RbNaAgBi", "space_group": "P2_1/m", "property": "refractive index and optical absorption", "method": {"name": "r²SCAN+rVV10 by independent particles, moved to HSE06's gap, without excitons, local fields, phonons or spin–orbit coupling", "program": "dft", "known_error": "In our tests on 54 crystals with direct gaps over 1.2 eV, it missed the refractive index measured below the gap by 3% on average, while Abbe numbers were about a quarter too high, and absorption near the edge was often only half the measured."}, "notes": ["If p, d or f levels of Bi form a band edge, spin–orbit coupling mixes them, which can brighten a weak or forbidden transition, though not one that parity forbids, and can shrink the spread between polarisations.", "The onsets share the error of HSE06's gap. In our tests on 56 compounds of Tl, Pb or Bi, HSE06 without spin–orbit coupling missed the measured gap by 0.5 eV on average, and was usually too wide.", "Coordinates of k are in the reciprocal axes of the conventional cell.", "The remaining notes are on the crystal's structure and ground state.", "With spin–orbit coupling a gap in r²SCAN+rVV10 is usually too narrow, so it needn't be nearer the real one than the gap without."], "caution": "Some of these results are doubtful; see the notes after them.", "structure": {"cell": {"a": 5.982, "b": 5.886, "c": 7.592, "beta": 105.35}, "sites": [["Rb", "2e", 0.4233, 0.25, 0.8205], ["Na", "2e", 0.8034, 0.25, 0.5082], ["Ag", "2a", 0, 0, 0], ["Bi", "2e", 0.2261, 0.25, 0.3055]], "relaxed_in": "r²SCAN+rVV10", "starting_structure": "a calculated one from the Open Quantum Materials Database"}, "values": {"refractive_index_at_long_wavelengths": 3.11, "electronic_permittivity": 9.64, "refractive_index_at_589_nm": 4.28, "refractive_index_at_589_nm_by_polarisation": {"at 19° from a": 3.5, "along b": 4.09, "at 35° from c": 5.13}, "birefringence_at_long_wavelengths": 0.642, "birefringence_at_589_nm": 1.627, "abbe_number": null, "onset_of_direct_absorption_at_1_per_μm_eV": 1.39, "onset_above_band_gap_eV": 0.31, "onset_of_direct_absorption_at_10_per_μm_eV": 1.83, "direct_absorption_at_589_nm_per_μm": 24, "efficiency_of_an_ideal_solar_cell_0.5_μm_thick_by_direct_absorption_percent": 24.0}, "ground_state": {"method": "r²SCAN+rVV10", "program": "dft", "energy_above_hull_meV_per_atom": 13, "magnetic_order": "none"}, "notes_on_the_results": {"notes": ["Every transition is moved up by 0.17 eV, which makes the least direct gap 1.38 eV, as in HSE06. The band gap in HSE06 is 1.09 eV, and without phonons nothing is absorbed between the two.", "The transition across r²SCAN+rVV10's least direct gap, at a point near k = (0.03, 0, −0.22), is weak: its Kane energy 2|p|²/m is 0.12 eV, as a mean over polarisations. The first transition at that point whose mean Kane energy is 1 eV or more lies 0.04 eV higher.", "Some polarisation reaches 1 per μm at 1.38 eV, and at 1.71 eV all of them do, a spread of 0.34 eV. The first polarisation lies along b and the last along c, 90° apart.", "Up to 8 eV, the mean ε₂, smoothed by 0.1 eV, has a peak of 18 at 2.4 eV.", "Light of 589 nm lies above the direct gap, so the index there is the real part of a complex one, which we haven't tested and which can change fast with the wavelength. The mean index doesn't rise from 656 nm to 486, where it is 4.08 and 3.50, so it has no Abbe number.", "Sunlight (AM1.5G) offers 44.5 mA/cm² above the band gap of 1.09 eV, of which a film 500 nm thick on a mirror, with no reflection at its front, absorbs 33.1 by direct transitions. With only the radiative loss of a perfect absorber with that gap, a film's efficiency would be 24.0%.", "Spin–orbit coupling, which is left out, narrows the least direct gap by 0.44 eV, and may move the onsets by as much. A solar cell's efficiency could be far from this one.", "The remaining notes are on the crystal's structure and ground state.", "At its size, the gap in r²SCAN+rVV10 is typically 20 to 40% too narrow, by our tests, and can be under half the real one."]}, "run_times": {"this_property": ["HSE06 single point with band energies (8 atoms, 80 k-points, bands at 5 k-points): 28 s on 16 vCPUs (Intel Xeon).", "r²SCAN+rVV10 single point with independent-particle optics (8 atoms, 120 k-points, 60-point k-mesh for the optics, 97 bands, k·p interpolation between the k-points): 40 s on 4 vCPUs (AMD EPYC).", "r²SCAN+rVV10 single point with independent-particle optics (8 atoms, 120 k-points, 1 k-point for the optics, 14 empty bands): 25 s on 4 vCPUs (AMD EPYC).", "Together these used 12 vCPU-minutes."]}}